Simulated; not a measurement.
{"formula": "Nb2CrFe3", "space_group": "P6_3/mmc", "property": "relaxed structure and formation energy", "method": {"name": "r²SCAN", "program": "dft", "known_error": "On magnetic metals in our tests, it missed measured formation enthalpies by 0.08 eV per atom and volumes by 2% on average. Its competing phases and elements may have used any of our builds. Put on one zero, their energies agreed within 0.13 meV per atom in nine of ten, but about one magnetic run in fifty ended in another state."}, "notes": ["A learned potential took the relaxation's first steps, and DFT finished it. No distortion of lower symmetry was looked for, except any that an order of spins or orbitals brings, so the crystal may be unstable against one.", "The hull is built from a list of measured and predicted phases of these elements, in the same method. Most of those were relaxed by a learned potential and then loosely by DFT, which in a few left the potential's cell as it was.", "In our tests the cohesive energies of 22 transition metals missed by 0.4 eV per atom on average, and a compound carries its elements' errors in proportion.", "The states at the Fermi level are averaged over about 0.1 eV.", "The formation energy is relative to bcc Nb, antiferromagnetic bcc Cr and ferromagnetic bcc Fe.", "Our list of phases has no other structure of this formula, so none was compared.", "r²SCAN puts the magnetic metals Cr, Fe and Co too low in energy beside many of their compounds, so one that has been made can seem unstable, most of all where that element is among its competing phases. In our tests, the formation energies of CoSb, Co₂P, Zr₂Co, HfCo₂, FeGe, FeSi and Cr₃Si lay about 0.1 to 0.2 eV per atom above measured ones, but those of Pt's alloys with Cr or Fe (CrPt₃, FePt, FePt₃ and Fe₃Pt) lay about as far below.", "A non-collinear magnetic order, of which none was calculated, may be lower.", "r²SCAN can give a metal moments that are too large, or that the real one lacks, and can choose the wrong order."], "caution": "Some of these results are doubtful; see the notes after them.", "structure": {"cell": {"a": 4.85, "c": 8.047}, "sites": [["Nb", "4f", "1/3", "2/3", 0.06], ["Cr", "2a", 0, 0, 0], ["Fe", "6h", 0.8312, 0.6624, 0.25]], "relaxed_in": "r²SCAN", "before_relaxation": {"source": "a calculated one from the Alexandria database", "space_group": "P6_3/mmc", "cell": {"a": 4.855, "c": 7.765}, "sites": [["Nb", "4f", "1/3", "2/3", 0.0626], ["Cr", "2a", 0, 0, 0], ["Fe", "6h", 0.8289, 0.6578, 0.25]]}}, "values": {"formation_energy_eV_per_atom": 0.021, "energy_above_hull_meV_per_atom": 46, "cohesive_energy_eV_per_atom": 5.04, "band_gap_eV": 0.0, "states_at_fermi_level_per_eV_per_atom": 0.7, "unenhanced_sommerfeld_coefficient_mJ_per_K2_per_mol_of_atoms": 1.65, "density_g_per_cm3": 8.21, "volume_Å3_per_atom": 13.66, "magnetic_order": "ferrimagnetic", "kind_of_order_is_decided_in_this_method": true, "net_moment_μB_per_formula_unit": 0.82, "dimensions_of_bonding": 3, "is_polar": false, "nearest_neighbours_Å": {"Fe–Fe": 2.39, "Cr–Fe": 2.46, "Nb–Cr": 2.84}, "neighbours": {"Nb": "3 Cr at 2.84 Å, 9 Fe (3 at 2.85 and 6 at 2.87 Å) and 4 Nb (3 at 2.96 and 1 at 3.06 Å)", "Cr": "6 Fe at 2.46 Å and 6 Nb at 2.84 Å [icosahedron]", "Fe": "4 Fe (2 at 2.39 and 2 at 2.46 Å), 2 Cr at 2.46 Å and 6 Nb (2 at 2.85 and 4 at 2.87 Å) [icosahedron]"}, "lowest_mixture_of_other_formulas": [{"formula": "Nb6Fe7", "space_group": "R-3m", "share_of_atoms": 0.659, "formation_energy_eV_per_atom": -0.033, "structure_is_from": "the Materials Project"}, {"formula": "NbFe5", "space_group": "F-43m", "share_of_atoms": 0.174, "formation_energy_eV_per_atom": -0.019, "structure_is_from": "Alexandria"}, {"formula": "Cr", "share_of_atoms": 0.167}], "energy_above_that_mixture_meV_per_atom": 46}, "notes_on_the_results": {"notes": ["In its magnetic order, a distortion shifts atoms by up to 0.03 Å, which is averaged out in the structure that is given."]}, "run_times": {"relaxation_and_ground_state": ["The learned potential PET-OMat, first guess at the structure, which DFT may not use (12 atoms): 11 s on 4 vCPUs (AMD EPYC).", "r²SCAN single point, 3 runs (12 atoms, spin-polarised): from 64 s (75 k-points) to 8.8 min (240 k-points, light settings) on 4 vCPUs (Intel Xeon), summing to 17 min.", "r²SCAN relaxation, 6 runs (12 atoms, spin-polarised): from 15 s (320 k-points, 6 steps) to 3.7 min (256 k-points, 7 steps) on 16 vCPUs, summing to 7.8 min.", "r²SCAN single point, 19 runs (12 atoms, light settings): from 14 s (245 k-points) to 2.8 min (245 k-points, spin-polarised) on 4 vCPUs (Intel Xeon), summing to 21 min.", "r²SCAN single point, 16 runs (spin-polarised): from 24 s to 5.6 min (both of those: 12 atoms, 245 k-points, light settings) on 16 vCPUs (Intel Xeon), summing to 16 min.", "r²SCAN single point with band energies (12 atoms, 600 k-points, bands at 128 k-points, spin-polarised): 45 s on 16 vCPUs (Intel Xeon).", "Together these used 9.2 vCPU-hours."]}}